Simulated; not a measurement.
{"formula": "Y2Sc5Ni3", "space_group": "Cmc2_1", "property": "magnetic ground state among collinear orders", "method": {"name": "r²SCAN", "program": "dft", "known_error": "On metals with no moment on V to Ni or in an f shell in our tests, it told rightly whether a magnet has a net moment or is an antiferromagnet in 4 of 7, gave moments to 7 of 18 that have no magnetic order, and made weak magnets' moments several times too large. Its competing phases and elements may have used any of our builds. Put on one zero, their energies agreed within 0.13 meV per atom in nine of ten, but about one magnetic run in fifty ended in another state."}, "notes": ["The moments are spins alone, and a site's is that within a sphere whose radius is about 0.4 of its atom's shortest bond.", "A label such as Y1 counts that element's sites, in the structure's order.", "Plain r²SCAN's moments in the antiferromagnetic metals that we tested were about right where the measured ones are large, but 1 to 2 μB too high where those are about 2 μB or less. Plain r²SCAN also gives moments, small or large, to many metals that have no magnetic order."], "caution": "Some of these results are doubtful; see the notes after them.", "structure": {"cell": {"a": 3.473, "b": 28.946, "c": 8.518}, "sites": [["Y", "4a", 0, 0.0207, 0], ["Y", "4a", 0, 0.3265, 0.0677], ["Sc", "4a", 0, 0.0878, 0.3355], ["Sc", "4a", 0, 0.1993, 0.2345], ["Sc", "4a", 0, 0.214, 0.8734], ["Sc", "4a", 0, 0.3731, 0.517], ["Sc", "4a", 0, 0.4361, 0.1886], ["Ni", "4a", 0, 0.1219, 0.7889], ["Ni", "4a", 0, 0.2552, 0.5693], ["Ni", "4a", 0, 0.4754, 0.7747]], "relaxed_in": "r²SCAN", "starting_structure": "a calculated one from the Alexandria database"}, "values": {"magnetic_order": "antiferromagnetic", "kind_of_order_is_decided_in_this_method": false, "net_moment_μB_per_formula_unit": 0.0, "site_moments_μB": {"Y1": [0.04, -0.04], "Y2": [0.09, -0.09], "Sc1": [0.12, -0.12], "Sc2": [0.18, -0.18], "Sc4": [0.13, -0.13], "Ni1": [0.1, -0.1]}, "list_of_orders": [{"order": "the ground state's order (spins opposed in none of the Sc1–Sc1 pairs at 3.47 Å, none of the Sc2–Sc2 pairs at 5.46 Å and all of the Sc1–Sc1 pairs at 6.63 Å)", "energy_meV_per_magnetic_atom": -0.8}, {"order": "parallel spins", "energy_meV_per_magnetic_atom": 0}, {"order": "spins opposed in all of the Sc1–Sc1 pairs at 3.47 Å, half of the Sc2–Sc2 pairs at 5.46 Å and none of the Sc1–Sc1 pairs at 6.63 Å", "energy_meV_per_magnetic_atom": 0.9}]}, "ground_state": {"method": "r²SCAN", "program": "dft", "energy_above_hull_meV_per_atom": 53}, "notes_on_the_results": {"notes": ["By their coarse meshes of k-points, the list's energies can be several meV off.", "The magnetic order is undecided, since the lowest states are too close to rank with confidence. One of them has a net moment of 1.5 μB per formula unit, and the values are for another. Spins are parallel out to 6.05 Å, and opposed in all of the Ni1–Sc1 pairs at 6.08 Å and in none of the Sc1–Y2 pairs at 6.10 Å. DFT often gives a metal weak moments that the real one lacks, so this one's may not be real.", "This is the lowest state found from ten collinear starts. The list's distances and energies, per magnetic atom, are from rougher runs with fewer k-points, on the structure relaxed from parallel spins. With the full k-points, and relaxed only where that promised a gain, this state lies 0.7 meV per magnetic atom below parallel spins. Relaxing this order promised next to no gain, so its structure is the one to which the parallel start relaxed. The list leaves out further states, from +0.9 up. The atoms that count as magnetic here are half of the Y, 3/5 of the Sc and 1/3 of the Ni."]}}